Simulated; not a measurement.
{"formula": "MoCo2Zn", "space_group": "P4/mmm", "property": "Bader charges", "method": {"name": "r²SCAN, with Bader's analysis of the density", "program": "our DFT code", "known_error": "In our tests on over 100 crystals, our DFT code's and VASP's mean charges of an element differed by 0.01 e in the median, and by about 0.3 e at most, in perchlorates, where our DFT code's match a calculation with all the electrons."}, "notes": ["A Bader charge is not an oxidation state: in a salt it's usually smaller, and in an alloy it also counts how the atoms share the space.", "Our own script averages the atoms' charges, and gives any maximum of the density on a bond between two like atoms of a non-metal or metalloid to those atoms.", "Electrons between the atoms, as in an electride, count as an atom's unless the density has a maximum there.", "The remaining notes are on the crystal's structure and ground state.", "r²SCAN puts the magnetic metals Cr, Fe and Co too low in energy beside many of their compounds, so one that has been made can seem unstable, most of all where that element is among its competing phases.", "r²SCAN can give a metal moments that are too large, or that the real one lacks, and can choose the wrong order."], "values": {"mean_charges_e": {"Mo": 0.43, "Co": -0.25, "Zn": 0.08}, "mean_basin_volumes_Å3": {"Mo": 14.0, "Co": 12.2, "Zn": 11.9}}, "structure": {"cell": {"a": 2.769, "c": 6.578}, "sites": [["Mo", "1a", 0, 0, 0], ["Co", "2h", 0.5, 0.5, 0.2561], ["Zn", "1b", 0, 0, 0.5]], "relaxed_in": "r²SCAN", "starting_structure": "a calculated one from the Alexandria database"}, "ground_state": {"method": "r²SCAN", "program": "our DFT code", "energy_above_hull_meV_per_atom": 72, "magnetic_order": "antiferromagnetic"}, "run_times": {"this_property": ["Our DFT code, r²SCAN single point with Bader charges (8 atoms, 2,352 k-points, spin-polarised): 33 s on 16 vCPUs (AMD EPYC)."]}}